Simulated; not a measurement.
{"formula": "TaW2", "space_group": "P-3m1", "property": "electric field gradients and quadrupole couplings", "method": {"name": "r²SCAN", "program": "dft", "known_error": "In our tests on 74 crystals, 83 quadrupole couplings of various elements lay typically 10% from the measured ones, and within 25% four times in five, though small ones can be far off."}, "notes": ["The gradients are for atoms at rest. Vzz is the tensor's principal value of largest size. A coupling is the size of eQVzz/h, for the isotope's tabulated quadrupole moment Q (Stone, IAEA, INDC(NDS)-0833, 2021).", "Spin–orbit coupling is left out, which can move the gradients at and beside Ta and W. In our tests it moved some heavy elements' by next to nothing, and Bi's in Bi₂Se₃ by over half.", "We haven't compared a gradient at W with measurement, so the known error doesn't cover it."], "caution": "Some of these results are doubtful; see the notes after them.", "values": {"sites": {"Ta": {"Vzz_1e21_V_per_m2": 4.37, "asymmetry": 0.0, "Vzz_axis": "along c (towards a neighbouring Ta)", "isotope": "181Ta", "quadrupole_coupling_size_MHz": 335, "highest_NQR_line_MHz": 71.7}, "W": {"Vzz_1e21_V_per_m2": -0.92, "asymmetry": 0.0}}}, "structure": {"cell": {"a": 4.524, "c": 2.786}, "sites": [["Ta", "1a", 0, 0, 0], ["W", "2d", "1/3", "2/3", 0.3412]], "relaxed_in": "r²SCAN", "starting_structure": "a calculated one from the Alexandria database"}, "ground_state": {"method": "r²SCAN", "program": "dft", "energy_above_hull_meV_per_atom": 34, "magnetic_order": "none"}, "notes_on_the_results": {"notes": ["By Löwdin's projections, Ta's d orbitals hold 4.15 electrons, and dxy + dx²−y² − (dxz + dyz)/2 − dz² is −0.05, with z along the axis of Vzz. These counts move charge from anions to cations, so they compare only between sites with like neighbours, and to about 0.03 electron. A positive imbalance makes Vzz more positive, but uneven p orbitals, which aren't counted, often outweigh it.", "At W, a coarser mesh of k-points may change the gradient by up to a quarter, or by 0.04 × 10²¹ V/m² where it is small.", "The remaining notes are on the crystal's structure and ground state.", "The crystal lies 34 meV per atom above another structure of this formula, one from OQMD in space group I4/mmm."]}, "run_times": {"this_property": ["r²SCAN single point with electric field gradients (3 atoms, 25,000 k-points): 37 s on 16 vCPUs (Intel Xeon).", "r²SCAN single point with electric field gradients (3 atoms, 7,776 k-points): 28 s on 4 vCPUs (Intel Xeon).", "r²SCAN single point (3 atoms, 4,608 k-points): 25 s on 4 vCPUs (Intel Xeon).", "Together these used 13 vCPU-minutes."]}}